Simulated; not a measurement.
{"formula": "Lu3B5O12", "space_group": "Pmna", "property": "point defect", "of": {"defect": "C on O's site", "site": ["O", "4g", 0.25, 0.66, 0.25]}, "method": {"name": "r²SCAN supercell at one k-point, searched from several starting structures in PBEsol, relaxed in VASP, given its energies by single points in our DFT code, corrected for its size, and set against HSE06's band edges", "program": "VASP 6.6.1 for the supercells' structures, with our DFT code for their energies, our DFT code for the band edges and the permittivity, and pydefect 0.10.1 for the correction", "known_error": "Twenty-four acceptors' levels were 0.26 eV from measured ones on average, and mostly too deep; formation energies were 0.5 eV off for Schottky and Frenkel pairs, nearly all in halides, and a like calculation of neutral oxygen vacancies was 0.8 eV off. All those tests but the oxygen vacancies' had VASP's energies for the supercells, and not our DFT code's. The cells weren't relaxed again in our DFT code, which would usually change the energies only slightly. A capture's relaxation and emission peak are more sensitive to that."}, "notes": ["The remaining notes are on the crystal's structure and ground state.", "The measured crystal that matches it was made under high pressure, and may be only metastable at normal pressure.", "The gap in r²SCAN is typically 20 to 30% too narrow, by our tests."], "caution": "Some of these results are doubtful; see the notes after them.", "values": {"host_band_gap_eV": 7.17, "stable_charges": [4, 2, 1, 0, -1, -2], "further_charges_may_be_stable": true, "transition_levels": [{"charges": "+4/+2", "above_valence_band_eV": 1.77, "below_conduction_band_eV": 5.4}, {"charges": "+2/+1", "above_valence_band_eV": 2.12, "below_conduction_band_eV": 5.05}, {"charges": "+1/0", "above_valence_band_eV": 2.6, "below_conduction_band_eV": 4.56}, {"charges": "0/-1", "above_valence_band_eV": 2.72, "below_conduction_band_eV": 4.45}, {"charges": "-1/-2", "above_valence_band_eV": 4.47, "below_conduction_band_eV": 2.7}], "formation_energy_with_fermi_level_at_valence_band_top_eV": {"+4": -3.15, "+3": -1.24, "+2": null, "+1": 2.5, "0": 5.1, "-1": 7.83, "-2": 12.3}, "formation_energy_with_fermi_level_in_mid_gap_eV": 4.24, "growth_for_these_energies": {"favours_the_defect": "most", "chemical_potentials_from_elements_at_0_K_eV": {"C": 0.0, "O": -4.21}, "in_equilibrium_with": ["elemental C", "solid LuBO₃ (structure by analogy)", "solid B₆O from the Materials Project"]}, "unpaired_electrons": {"+4": 0, "+2": null, "+1": 1, "0": 0, "-1": 1, "-2": 0}}, "structure": {"cell": {"a": 12.728, "b": 4.573, "c": 12.424}, "sites": [["Lu", "4e", 0.1322, 0, 0], ["Lu", "8i", 0.1354, 0.0028, 0.3064], ["B", "4f", 0.3384, 0.5, 0], ["B", "4h", 0, 0.4575, 0.3736], ["B", "4h", 0, 0.4628, 0.1492], ["B", "8i", 0.2019, 0.4677, 0.8491], ["O", "4g", 0.25, 0.66, 0.25], ["O", "4h", 0, 0.2394, 0.6398], ["O", "4h", 0, 0.242, 0.0697], ["O", "4h", 0, 0.3043, 0.2613], ["O", "8i", 0.0949, 0.3396, 0.855], ["O", "8i", 0.0959, 0.335, 0.4257], ["O", "8i", 0.2041, 0.2215, 0.1517], ["O", "8i", 0.2331, 0.3087, 0.5644]], "relaxed_in": "r²SCAN", "starting_structure": "a measured one from the Crystallography Open Database"}, "ground_state": {"method": "r²SCAN", "program": "our DFT code", "energy_above_hull_meV_per_atom": 0, "magnetic_order": "none"}, "notes_on_the_results": {"notes": ["Charges from +4 to −2 were calculated, in a supercell of 160 atoms whose images lie 9.1 Å apart. There, at one mean-value k-point, away from Γ, VASP relaxed 25 defect structures with PBEsol, and then, with r²SCAN, the best at each charge that the defect held. A relaxation stops, often at its first step in the second functional, once it is predicted to gain under 4 meV more in the first or 8 meV in the second, and that gain is counted. One that runs out of steps may have up to 50 meV left. The size correction (after Kumagai and Oba) uses a static permittivity of 9.6 to 10.1 by axis. Of three sites it is on the one that is lowest at a charge of −2, by 0.00 and 2.36 eV in PBEsol. Its other charges were started only there, and on another site its levels may differ. Of the eight sites that O has, only three were calculated.", "Aligned by the mean electrostatic potential, HSE06's valence-band top lies 0.87 eV below r²SCAN's, and its conduction-band bottom 0.42 eV above r²SCAN's, whose gap is 5.88 eV with the supercell's settings. Unless it is said below, a deep level stays put while those edges move, so its depth changes by that edge's shift.", "The formation energies and levels are from single points in our DFT code with r²SCAN, at the same k-point, on the structures that VASP relaxed: the perfect cell's and the defect's at charges of +4, +3, +2, +1, 0, −1 and −2. The elements' energies are our DFT code's too, as the chemical potentials are. The structures, the spins, the orbitals that decide which states count and the relaxation that follows a capture are VASP's. So are r²SCAN's own gap and band edges above, and the energy by which the perfect crystal traps a carrier, which therefore compares only roughly with the energies here.", "The level (+4/+2) takes more than one electron at once (negative U), and there the charge +3 lies 0.14 eV higher.", "At a charge of −2, it has 2 B at 1.46 Å and 2 Lu at 2.20 Å, where O had 2 B at 1.49 Å and 2 Lu at 2.25 Å. At a charge of −1, with one unpaired electron and 52% of the atoms' spin on one C, it has 2 B at 1.51 Å and 2 Lu at 2.25 Å, where O had 2 B at 1.49 Å and 2 Lu at 2.25 Å. At a charge of 0, it has 2 B at 1.55 Å and 2 Lu at 2.30 Å, where O had 2 B at 1.49 Å and 2 Lu at 2.25 Å. At a charge of +1, with one unpaired electron and 64% of the atoms' spin on one C, it has 1 O at 1.48 Å, 1 B at 1.49 Å and 1 Lu at 2.20 Å, where O had 2 B at 1.49 Å and 2 Lu at 2.25 Å (of which 1 Lu is now 2.67 Å away and 1 B is now 2.50 Å away), and lies 0.9 Å off the site. At a charge of +2, it has 1 O at 1.29 Å, 1 B at 1.49 Å and 1 Lu at 2.26 Å, where O had 2 B at 1.49 Å and 2 Lu at 2.25 Å (of which 1 Lu is now 2.79 Å away and 1 B is now 2.78 Å away), and lies 1.1 Å off the site.", "O₂ is taken as no richer than at 1000 K and 1 bar, and all else is at 0 K. With the Fermi level near enough to the valence-band top, or less than 1.02 eV below the conduction-band bottom, its energy is below zero, so it would form until it had pushed the Fermi level back.", "The size correction reaches 2.3 eV, so the energy at a charge of +4 is less sure. The charge 0 is stable by only 0.06 eV, which is within this method's error, so it may not be stable at all. Its structure at a charge of +4 isn't described here, and may differ by bonds that are broken or made. No charge more positive than +4 was calculated, though it may reach one, so a level may be missing, and the formation energy too high. Only the nearest neighbours are listed, so longer bonds may be left out. HSE06 often makes so wide a gap too narrow, by a few tenths of an eV or, in the widest, by over 2 eV, so levels may lie further from one edge or both than is given, and one just inside the true gap may be missed. The edges' error also passes into the formation energies of charged states, and of those with a shallow or localised carrier.", "With two or more holes, this defect may have a lower structure than the search found, since the atoms around it can then bond or move in more ways than were tried. So the values that this is likeliest to change aren't given, and the others are for the structures that were found."]}, "run_times": {"this_property": ["Our DFT code, r²SCAN single point (80 atoms, 12 k-points): 9 s on 16 vCPUs (AMD EPYC).", "Our DFT code, HSE06 single point with band energies (80 atoms, 8 k-points, bands at 2 k-points): 5.3 min on 32 vCPUs (Intel Xeon).", "Our DFT code, r²SCAN single point with band energies (80 atoms, 32 k-points, bands at 4 k-points): 22 s on 16 vCPUs (AMD EPYC).", "Our DFT code, r²SCAN DFPT Γ-point phonons, permittivity and Born charges with their ground state (80 atoms, 12 k-points, further k-points of its own for the field's response): 4.2 min on 16 vCPUs (AMD EPYC).", "pydefect, finite-size charge corrections, 33 runs: 2 to 4 s each on 4 vCPUs, summing to 1.7 min.", "Our DFT code, r²SCAN single point, 8 runs (160 atoms, 1 k-point): from 2.2 min to 7.4 min (spin-polarised, charged cell) on 4 vCPUs (Intel Xeon), summing to 31 min.", "Its runs, timed or not, include those on the perfect crystal, and any on an element, but not those behind its hull of competing phases."]}}